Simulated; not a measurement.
{"formula": "K2Zr(NH2)6", "space_group": "R-3c", "property": "dielectric response", "method": {"name": "r²SCAN perturbation theory, at 0 K", "program": "dft", "known_error": "In our tests against measurements, in r²SCAN, electronic permittivities under 5, in transition metals' compounds, were typically 10% off (4 crystals), and static ones from 20 to 40 were 16% off (20, mostly measured at room temperature), but no tested crystal was molecular or hydrogen-bonded."}, "notes": ["Harmonic stretches of bonds to H lie several per cent above the real ones.", "Any group that turns in the real crystal, and would add to the static permittivity, is held here in one orientation.", "The indices and the reflectance, at normal incidence, hold well below the gap and above the vibrations, and the polarisability is by Clausius and Mossotti's relation. A single permittivity is a mean over directions, and the single index and the reflectance follow from the mean electronic permittivity. The principal indices are listed lowest first, and the birefringence is their spread.", "Tensors have x along a and y in the plane of a and b, and a Born tensor is that of the atom at its site's listed position, with a row for each direction of the field. An element's sites are numbered in the structure's order.", "The listed frequencies are harmonic, at Γ and transverse, with each degenerate set given once. Stability away from Γ wasn't calculated.", "The remaining notes are on the crystal's structure and ground state.", "The gap in r²SCAN is typically 20 to 30% too narrow, by our tests."], "values": {"static_permittivity": 21.7, "electronic_permittivity": 3.2, "ionic_permittivity": 18.5, "refractive_index": 1.79, "principal_refractive_indices": [1.773, 1.773, 1.816], "birefringence": 0.043, "reflectance_below_the_gap": 0.08, "electronic_polarisability_Å3_per_formula_unit": 20.1, "static_permittivity_tensor": [[10.9, 0, 0], [0, 10.9, 0], [0, 0, 43.3]], "electronic_permittivity_tensor": [[3.14, 0, 0], [0, 3.14, 0], [0, 0, 3.3]], "born_charges_e": [{"site": "K", "mean": 1.18, "tensor": [[1.17, -0.03, 0], [0.03, 1.17, 0], [0, 0, 1.19]]}, {"site": "Zr", "mean": 4.47, "tensor": [[4.26, 0, 0], [0, 4.26, 0], [0, 0, 4.9]]}, {"site": "N", "mean": -1.58, "tensor": [[-1.55, -0.26, -0.32], [-0.15, -1.43, -0.59], [-0.19, -0.58, -1.77]]}, {"site": "H1", "mean": 0.2, "tensor": [[0.16, 0.07, -0.04], [0.02, 0.24, -0.09], [-0.05, -0.12, 0.21]]}, {"site": "H2", "mean": 0.24, "tensor": [[0.19, -0.1, -0.05], [-0.06, 0.18, 0.04], [-0.12, -0.02, 0.35]]}], "infrared_active_frequencies_cm-1": [56, 66, 100, 102, 110, 154, 215, 239, 251, 417, 432, 436, 484, 498, 550, 569, 596, 600, 668, 671, 849, 1540, 1559, 1560, 3430, 3431, 3433, 3516, 3516, 3518], "permittivity_that_each_adds": [1.15, 11.9, 1.27, 0.5, 1.34, 0.14, 0.32, 0.46, 0.09, 0.28, 0.02, 0.38, 0.23, 0.08, 0.06, 0.05, 0.1, 0.0, 0.0, 0.1, 0.0, 0.0, 0.0, 0.01, 0.0, 0.0, 0.0, 0.0, 0.0, 0.0], "other_optical_frequencies_cm-1": [58, 62, 65, 70, 90, 93, 104, 104, 128, 170, 200, 222, 235, 242, 254, 259, 259, 411, 419, 447, 481, 513, 531, 541, 549, 549, 553, 561, 583, 611, 618, 648, 691, 697, 716, 744, 783, 1531, 1553, 1583, 1599, 1624, 3429, 3429, 3435, 3435, 3437, 3512, 3513, 3513, 3514, 3519], "highest_polar_longitudinal_frequency_cm-1": 3519}, "structure": {"cell": {"a": 6.521, "c": 32.473}, "sites": [["K", "12c", 0, 0, 0.1312], ["Zr", "6a", 0, 0, 0.25], ["N", "36f", 0.0198, 0.4677, 0.377], ["H", "36f", 0.0155, 0.2142, 0.0504], ["H", "36f", 0.0214, 0.4538, 0.6461]], "relaxed_in": "r²SCAN", "starting_structure": "a calculated one from the Materials Project"}, "ground_state": {"method": "r²SCAN", "program": "dft", "energy_above_hull_meV_per_atom": 0, "magnetic_order": "none"}, "notes_on_the_results": {"notes": ["Of the 18.5 that the ions add to the mean permittivity, 11.9 comes from the vibration at 66 cm⁻¹ (kinetic energy 49% N and 48% K). The lowest vibration that adds 0.1 or more is at 56 cm⁻¹ (48% K and 46% N), and adds 1.15. The polar vibrations' mean frequency, weighted by what each adds and taken over inverse squares, is 73 cm⁻¹.", "The lowest optical vibration's kinetic energy is 48% K and 46% N, and the highest one's 92% H.", "The structure's symmetry forbids piezoelectricity."]}, "run_times": {"this_property": ["r²SCAN DFPT Γ-point phonons, permittivity and Born charges with their ground state (42 atoms, 36 k-points, further k-points of its own for the field's response): 92 s on 16 vCPUs (Intel Xeon)."]}}